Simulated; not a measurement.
{"formula": "AgAuZn4", "space_group": "C2/m", "property": "electric field gradients and quadrupole couplings", "method": {"name": "r²SCAN", "program": "dft", "known_error": "These runs use's own PAW data, which differ from the ground state's."}, "notes": ["The gradients are for atoms at rest. Vzz is the tensor's principal value of largest size. A coupling is the size of eQVzz/h, for the isotope's tabulated quadrupole moment Q (Stone, IAEA, INDC(NDS)-0833, 2021). A site's number counts its element's sites in the structure's order.", "Spin–orbit coupling is left out, which can move the gradients at and beside Au. In our tests it moved some heavy elements' by next to nothing, and Bi's in Bi₂Se₃ by over half."], "caution": "Some of these results are doubtful; see the notes after them.", "structure": {"cell": {"a": 4.561, "b": 8.645, "c": 4.591, "beta": 94.33}, "sites": [["Ag", "2a", 0, 0, 0], ["Au", "2d", 0, 0.5, 0.5], ["Zn", "4g", 0, 0.329, 0], ["Zn", "4h", 0, 0.1709, 0.5]], "relaxed_in": "r²SCAN", "starting_structure": "a calculated one from the Alexandria database"}, "values": {"sites": {"Ag": {"Vzz_1e21_V_per_m2": -4.96, "asymmetry": 0.57}, "Au": {"Vzz_1e21_V_per_m2": -9.16, "asymmetry": 0.28, "Vzz_axis": "along b (towards a neighbouring Zn)", "isotope": "197Au", "quadrupole_coupling_size_MHz": 121, "highest_NQR_line_MHz": 61.4}, "Zn1": {"Vzz_1e21_V_per_m2": -1.55, "asymmetry": 0.38, "isotope": "67Zn", "quadrupole_coupling_size_MHz": 4.57, "highest_NQR_line_MHz": 1.34}, "Zn2": {"Vzz_1e21_V_per_m2": 1.42, "asymmetry": 0.82, "isotope": "67Zn", "quadrupole_coupling_size_MHz": 4.18, "highest_NQR_line_MHz": 1.14}}}, "ground_state": {"method": "r²SCAN", "program": "dft", "energy_above_hull_meV_per_atom": 40, "magnetic_order": "none"}, "notes_on_the_results": {"notes": ["By Löwdin's projections in the DFT code, Au's d orbitals hold 9.77 electrons, and dxy + dx²−y² − (dxz + dyz)/2 − dz² is +0.01, with z along the axis of Vzz. These counts move charge from anions to cations, so they compare only between sites with like neighbours, and to about 0.03 electron. A positive imbalance makes Vzz more positive, but uneven p orbitals, which aren't counted, often outweigh it.", "The gradient at Au is less sure than the known error says. Those of linear gold(I) were 11 to 38% too small, and those of square-planar gold(III) up to 1.9 mm/s off, most of all where the measured one is near zero.", "At Ag, Zn1 and Zn2, a coarser mesh of k-points may change the gradient by up to a quarter, or by 0.04 × 10²¹ V/m² where it is small.", "Where the asymmetry is near 1, Vzz's sign and axis say little.", "The remaining notes are on the crystal's structure and ground state.", "The crystal's relaxation began in space group P-1 with 6 atoms in the primitive cell, and ended within 0.03 Å of the higher symmetry of space group C2/m."]}, "run_times": {"this_property": ["r²SCAN single point with electric field gradients (6 atoms, 4,760 k-points): 38 s on 16 vCPUs (Intel Xeon).", "r²SCAN single point with electric field gradients on a coarser k-mesh as a check (6 atoms, 2,288 k-points): 2.4 min on 4 vCPUs (Intel Xeon).", "r²SCAN single point (6 atoms, 1,080 k-points): 19 s on 16 vCPUs (AMD EPYC).", "Together these used 25 vCPU-minutes."]}}